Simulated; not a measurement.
{"film": "amorphous GeSe", "guest": "Sc", "charge": "+1", "method": "Plane-wave PAW DFT in our DFT code, at Γ, in fixed periodic cells with one added atom of the guest. Many starts were proposed by a learned potential, and r²SCAN found every structure here, with a cutoff of 330 eV, coarse grids and a held total spin. Energies are single points at those structures, with a free spin and the program's search for lower electronic states, in r²SCAN, r²SCAN+rVV10 and PBEsol at 570 eV, and in HSE06 and DD-PBE0 at 510 eV. (The cutoffs are smooth, and the program's warnings quote their upper ends, 10% higher.) Another method may prefer another site, spin or path than r²SCAN's. DD-PBE0 is PBE0 with 1/ε∞ of exact exchange, here 0.11. A full shell with a wide gap was tested for a magnetic state only in r²SCAN. There is no spin–orbit coupling, and no thermal or zero-point term. A cell's highest filled and lowest empty Kohn–Sham levels are given where they lie at the guest, shifted for its images, which can put them outside the gap.", "cells": "The film is modelled by 6 periodic cells, with no surface, which were chosen from 10 for a low energy and a wide gap. First a learned NEP potential quenched them from the melt at a median rate of about 0.5 K/ps under 0.3 GPa, and the learned PET-MAD-S 1.6 annealed those. r²SCAN, in an earlier build of our DFT code, then aged each by keeping whichever of over 100 local disturbances lowered it, and r²SCAN+rVV10 relaxed it to zero stress. This record uses 2 of them.", "check_against_measurements": "This film and charge haven't been checked. In the method's main check, which it missed, singly charged ions' barriers in SiO₂ and As₂Se₃ were about a quarter too low. Six looser comparisons were from 56% too low to 31% too high, and four disputed or doubtful measurements were missed by factors of 2 to 9.", "known_errors": "Cells' barriers scatter by a median 21% of their mean. A missed chain leaves a barrier too high, and a missed site too low. Searched twice as hard from another seed, 11 barriers under 2.8 eV moved by a mean of 7% (37% at worst). Higher ones are usually too high: 11 moved by a mean of 12% (39% at worst), mostly downwards. The RPA, at r²SCAN's structures, differed from 113 full shells' barriers by a mean of 4%, and VASP's r²SCAN from 14 barriers by 1%. In cells four times as large, 9 barriers at charge +1 moved by a mean of 1.4%, and 3 other saddles weren't found again. Real films have rarer and deeper traps, and other defects, than a few small cells do.", "film_alone": {"atoms_in_a_cell": {"Ge": 52, "Se": 52}, "density_g_per_cm3": 4.72, "r²SCAN_permittivity_at_Γ_as_a_median_of_three_cells": {"static": 15.19, "optical": 8.98}, "gap_at_Γ_eV": {"r²SCAN": 0.98, "r²SCAN+rVV10": 0.97, "PBEsol": 0.78, "HSE06": 1.33, "DD-PBE0": 1.3}}, "definitions": "A cell's barrier is the highest top on the lowest chain of hops found that takes the guest from its lowest site to a site at least 10 Å away, and counts from the lowest site. The search, in r²SCAN, pulled the guest from the low sites in many directions, ran elastic bands between some of them, converged the saddles that mattered, and relaxed to both sides of each. The other methods were run only at the first site and r²SCAN's one or two highest tops, so they can miss their own highest. It's that atom's own barrier, with no field and no other defect. The charge is the whole cell's, and the barrier has no correction for its images. The film's strain energy is that of its atoms as they stand, with the guest taken away, over the untouched film. Its lasting change compares the last site with the first, each emptied and relaxed. Two of the film's atoms count as bonded up to 0.33 Å over their covalent radii's sum, unless both are Si, Ge, B or P and they share two or more N, O or C neighbours. A bond is listed as broken or made only if their distance also changes by over 0.5 Å, and a metal's contacts with metals, Si or Ge aren't listed.", "this_charge's_mean_energy_over_the_stablest_at_mid-gap_eV": {"r²SCAN": 0.0, "HSE06": 0.0}, "mean_barrier_eV": {"r²SCAN": 1.89, "r²SCAN+rVV10": 1.87, "PBEsol": 1.83, "HSE06": 2.07, "DD-PBE0": 1.88}, "methods_spread_percent_of_r²SCAN's": 13, "methods_agree_on_the_cells'_order": true, "rates": {"about": "log₁₀ of the rate a second of such a move, from each method's mean barrier, with an assumed prefactor of 10¹³ a second, no field, and the film and the charge unchanged. An error of 0.2 eV is 1.5 powers of ten at 400 °C.", "100 °C": {"r²SCAN": -12.5, "r²SCAN+rVV10": -12.3, "PBEsol": -11.7, "HSE06": -15.0, "DD-PBE0": -12.4, "r²SCAN's_slowest_and_fastest_cells": [-13.9, -11.1]}, "400 °C": {"r²SCAN": -1.2, "r²SCAN+rVV10": -1.0, "PBEsol": -0.7, "HSE06": -2.5, "DD-PBE0": -1.1, "r²SCAN's_slowest_and_fastest_cells": [-1.9, -0.4]}}, "by_cell": {"cell 1": {"search": "3 paths that a learned potential proposed, 274 pulls (96 of them drawing together atoms of the film that had lost a bond) and 12 bands met 157 sites and 38 converged saddles, in 15,730 force calls, of which the last 3,767 gained little or nothing.", "barrier_eV": {"r²SCAN": 1.79, "r²SCAN+rVV10": 1.77, "PBEsol": 1.81, "HSE06": 2.01, "DD-PBE0": 1.79}, "r²SCAN": {"lowest_site": {"film's_bonds_changed": {"broken": {"Ge–Se": 5, "Ge–Ge": 1}, "made": {"Ge–Se": 3, "Ge–Ge": 2}}, "neighbours_Å": "Se 2.70, Se 2.73, Se 2.73, Se 2.73, Se 2.77, Se 2.79", "guest's_Bader_charge_e": 1.8, "cell's_moment_μB": 0, "film's_strain_energy_eV": 2.24, "atoms_within_3.6_Å_of_the_guest_xyz": "Se -1.29 0.60 2.29; Se 1.01 -1.98 1.59; Se -2.16 -1.28 -1.07; Se 1.97 1.81 0.53; Se 1.42 -0.54 -2.32; Se -0.81 2.14 -1.60"}, "highest_top": {"distance_from_the_lowest_site_Å": 10.4, "film's_bonds_changed_since_then": {"broken": {"Ge–Se": 4, "Ge–Ge": 3}, "made": {"Ge–Se": 6, "Ge–Ge": 1}}, "neighbours_Å": "Se 2.46, Ge 2.83, Se 2.86, Ge 2.91, Ge 3.04, Se 3.21, Se 3.30, Se 3.32", "guest's_Bader_charge_e": 1.69, "cell's_moment_μB": 0, "film's_strain_energy_eV": 2.03, "atoms_within_3.6_Å_of_the_guest_xyz": "Se 2.31 -0.47 0.69; Ge 0.29 2.54 1.20; Se -0.44 -2.34 1.59; Ge -0.07 2.00 -2.12; Ge -2.66 0.04 -1.47; Se 0.51 -1.26 -2.91; Se -3.02 1.04 0.80; Se -0.03 1.12 3.13"}, "hops": [{"top_eV": 1.11, "neighbours_at_the_top_Å": "Se 2.62, Se 2.67, Se 2.67, Se 2.82, Se 3.06", "next_site_eV": 0.73, "neighbours_there_Å": "Se 2.60, Se 2.62, Se 2.71, Se 2.72, Se 2.73", "guest_moves_Å": 2.6, "film's_largest_move_Å": 0.5}, {"top_eV": 1.76, "neighbours_at_the_top_Å": "Se 2.62, Se 2.71, Se 2.72, Se 2.75, Se 2.82, Se 3.03, Ge 3.34", "next_site_eV": 0.58, "neighbours_there_Å": "Se 2.60, Se 2.61, Se 2.66, Se 2.80, Se 2.84, Se 2.95", "guest_moves_Å": 0.7, "film's_largest_move_Å": 1.6, "lesser_sites_passed": 2}, {"top_eV": 1.65, "neighbours_at_the_top_Å": "Se 2.58, Se 2.62, Se 2.65, Se 2.67, Ge 2.87", "next_site_eV": 0.77, "neighbours_there_Å": "Se 2.58, Se 2.61, Se 2.65, Se 2.77, Ge 2.90", "guest_moves_Å": 1.1, "film's_largest_move_Å": 1.4, "lesser_sites_passed": 2}, {"top_eV": 1.75, "neighbours_at_the_top_Å": "Se 2.58, Se 2.61, Se 2.61, Ge 2.71, Se 3.11", "next_site_eV": 0.86, "neighbours_there_Å": "Se 2.62, Se 2.71, Se 2.72, Se 2.74, Ge 2.80, Ge 2.88", "guest_moves_Å": 3.9, "film's_largest_move_Å": 1.0, "lesser_sites_passed": 6}, {"top_eV": 1.37, "neighbours_at_the_top_Å": "Se 2.67, Se 2.70, Se 2.72, Ge 2.83, Se 2.90, Ge 2.93, Se 3.34", "next_site_eV": 0.47, "neighbours_there_Å": "Se 2.64, Se 2.68, Se 2.74, Se 2.75, Ge 2.91, Ge 2.93, Se 3.16, Ge 3.22", "guest_moves_Å": 0.6, "film's_largest_move_Å": 1.4}, {"top_eV": 1.79, "neighbours_at_the_top_Å": "Se 2.46, Ge 2.83, Se 2.86, Ge 2.91, Ge 3.04, Se 3.21, Se 3.30, Se 3.32", "next_site_eV": 1.34, "neighbours_there_Å": "Se 2.53, Ge 2.76, Se 2.77, Se 2.79, Se 2.84, Ge 3.03, Ge 3.10", "guest_moves_Å": 5.0, "film's_largest_move_Å": 0.9, "lesser_sites_passed": 4}], "film's_bonds_changed_at_the_end": {"broken": {"Ge–Se": 4, "Ge–Ge": 2}, "made": {"Ge–Se": 5, "Ge–Ge": 1}}, "lasting_change_in_the_film_eV": -0.74}}, "cell 2": {"search": "108 pulls and 3 bands met 121 sites and 17 converged saddles, in 7,508 force calls, of which the last 4,508 gained little or nothing.", "barrier_eV": {"r²SCAN": 1.99, "r²SCAN+rVV10": 1.97, "PBEsol": 1.85, "HSE06": 2.13, "DD-PBE0": 1.97}, "r²SCAN": {"lowest_site": {"film's_bonds_changed": {"broken": {"Ge–Se": 7, "Ge–Ge": 1}, "made": {"Ge–Se": 6}}, "neighbours_Å": "Se 2.64, Se 2.65, Se 2.71, Se 2.79, Se 2.80, Ge 2.97", "guest's_Bader_charge_e": 1.76, "cell's_moment_μB": 0, "film's_strain_energy_eV": 1.97, "atoms_within_3.6_Å_of_the_guest_xyz": "Se 2.38 -0.18 1.14; Se 0.27 2.62 0.23; Se 0.33 -2.65 0.45; Se -2.65 0.30 -0.84; Se 0.35 -1.18 -2.52; Ge -1.41 -0.66 2.53"}, "highest_top": {"distance_from_the_lowest_site_Å": 7.3, "film's_bonds_changed_since_then": {"broken": {"Ge–Se": 3, "Ge–Ge": 1}, "made": {"Ge–Se": 3, "Ge–Ge": 2}}, "neighbours_Å": "Se 2.62, Se 2.64, Se 2.70, Se 2.74, Se 3.33", "guest's_Bader_charge_e": 1.76, "cell's_moment_μB": 0, "film's_strain_energy_eV": 2.0, "atoms_within_3.6_Å_of_the_guest_xyz": "Se 0.20 -2.15 -1.49; Se 0.58 1.41 -2.16; Se 1.25 1.47 1.89; Se -1.90 1.88 0.58; Se 2.88 -1.39 0.92; Ge 0.00 3.33 0.97"}, "hops": [{"top_eV": 1.11, "neighbours_at_the_top_Å": "Se 2.56, Se 2.57, Se 2.59, Se 2.85, Se 2.92, Se 3.49", "next_site_eV": 0.67, "neighbours_there_Å": "Se 2.61, Se 2.67, Se 2.67, Se 2.70, Se 2.93, Se 3.07, Ge 3.09", "guest_moves_Å": 2.6, "film's_largest_move_Å": 0.9, "lesser_sites_passed": 1}, {"top_eV": 1.82, "neighbours_at_the_top_Å": "Se 2.50, Se 2.62, Se 2.63, Se 2.73, Se 3.04", "next_site_eV": 1.13, "neighbours_there_Å": "Se 2.55, Se 2.69, Se 2.74, Se 2.75, Se 2.80, Se 2.86", "guest_moves_Å": 2.3, "film's_largest_move_Å": 1.3, "lesser_sites_passed": 4}, {"top_eV": 1.62, "neighbours_at_the_top_Å": "Se 2.58, Se 2.59, Se 2.66, Se 2.70, Se 3.47, Se 3.47", "next_site_eV": 1.1, "neighbours_there_Å": "Se 2.51, Se 2.64, Se 2.69, Se 2.74, Se 2.92", "guest_moves_Å": 1.8, "film's_largest_move_Å": 1.4, "lesser_sites_passed": 1}, {"top_eV": 1.99, "neighbours_at_the_top_Å": "Se 2.62, Se 2.64, Se 2.70, Se 2.74, Se 3.33", "next_site_eV": 0.81, "neighbours_there_Å": "Se 2.59, Se 2.63, Se 2.75, Se 2.81, Se 2.85, Se 2.85", "guest_moves_Å": 3.9, "film's_largest_move_Å": 0.8}, {"top_eV": 1.37, "neighbours_at_the_top_Å": "Se 2.52, Se 2.54, Se 2.55, Ge 3.12, Se 3.14, Ge 3.16, Ge 3.21", "next_site_eV": 0.65, "neighbours_there_Å": "Se 2.58, Se 2.62, Se 2.71, Se 2.74, Ge 2.78, Ge 2.83", "guest_moves_Å": 3.0, "film's_largest_move_Å": 0.7, "lesser_sites_passed": 2}], "film's_bonds_changed_at_the_end": {"broken": {"Ge–Ge": 1, "Ge–Se": 4}, "made": {"Ge–Se": 3, "Ge–Ge": 2}}, "lasting_change_in_the_film_eV": 0.68}}}, "doubts": ["Some of these results are doubtful; see the notes after them."], "notes_on_the_results": {"doubts": ["In cell 2 the guest leaves the film damaged, so a lower way probably exists, which may be a collective one."]}, "run_times": ["further relaxations at one charge, in r²SCAN at the searches' cutoff, in our DFT code, 2 runs (105 atoms): 145 to 152 s each on one H100.", "a stretch of the search for hops, in r²SCAN at the searches' cutoff, in our DFT code, 4 runs (105 atoms): 490 to 989 s each on one H100.", "searches for saddles and their ends with a learned potential, and not DFT, 2 runs (105 atoms): 199 to 520 s each on one shared H100.", "saddles from proposed paths, in r²SCAN at the searches' cutoff, in our DFT code (105 atoms): 157 s on one H100.", "bands that could complete a lower chain, in r²SCAN at the searches' cutoff, in our DFT code (105 atoms): 46 s on one H100.", "single points in r²SCAN, with the search for lower states, in our DFT code, 8 runs (104 to 105 atoms): 193 to 3,053 s each on 8 vCPUs (AMD EPYC 9755).", "single points in r²SCAN, then r²SCAN+rVV10, then PBEsol, with the search for lower states, in our DFT code, 6 runs (105 atoms): 503 to 784 s each on 8 vCPUs (AMD EPYC 9755).", "single points in HSE06, then DD-PBE0, with the search for lower states, in our DFT code, 6 runs (105 atoms): 46 to 60 s each on one H100.", "relaxations of the film with the guest taken out, in r²SCAN at the searches' cutoff, in our DFT code, 2 runs (104 atoms): 759 to 1,332 s each on 4 vCPUs (AMD EPYC 9755)."]}